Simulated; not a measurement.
{"title": "The resistivity that dilute Sb adds to CoSi", "method": "Plane-wave PAW DFT in our DFT code, at 570 eV with a Fermi–Dirac smearing of 0.1 eV. In a small cell of 64 sites, r²SCAN relaxed each defect from one or more shaken starts with no symmetry, and the lowest end was searched for lower electronic and magnetic states in each functional but LAK, which is run without spin, and only where r²SCAN finds no moment. A moment that gains under 0.01 eV is dropped. That form, and up to two within 0.2 eV of it, were then relaxed with their symmetry held in a large cell of 216 sites at the crystal's own lattice, which chose between them. The resistivity is that of a lone defect in the infinite metal, to all orders in the large cell's self-consistent potential (on 5×5×5 k-points), and is averaged over its equivalent sites and orientations. One at.% is one defect for each 100 of the crystal's atoms. The final runs, which give the resistivities, moments and energies (but for those of the next lowest ends), have a smearing of 0.03 eV instead, unless a doubt says otherwise. They start from the structures and moments that were found with 0.1 eV, and have no spin where there were no moments. PBEsol, RPBE and LAK take the same structure, scaled to their own volume of the crystal. It's the cold, dilute limit, with no phonons, clusters or Kondo effect, and with no spin–orbit coupling unless that is named.", "our tests": "In our r²SCAN tests on about ten symmetric defects in six good metals, a denser mesh or a smearing of 0.04 eV changed the resistivity by at most 2%, and a cell of half the size by at most 4% (or 5% for one very weak scatterer). On 28 impurities' places, about twice as many fresh starts of the same kinds found nothing lower by more than about 0.01 eV, but other kinds of start often did. The functionals' spread is no bound on the error. In the cases that have a smearing of 0.03 eV and a denser mesh, one or three fewer divisions changed about 1,000 resistivities with no moment by a median 0.1%, and none by over 10%. Of those with a moment, they changed 2 of 164 in compounds by over 10%, and 8 of 57 in elements. In nonmagnetic hosts they changed the cells' moments by a median 6%, and about one in six by over 20%. The lab check had a smearing of 0.1 eV. Where H, B, C, N, O, F, P, S, Cl or Ar stands for a host atom, it was also searched from farther off that site. That found a lower form or pair at about one site in five, as their records say. Other guests had that search only in a few roomy hosts. About 600 of the searched sites also had a wider search in VASP, which led to a still lower form or pair at about 4% of them, so some of the rest probably have one too.", "lab check": "This method passed its lab check on elemental metals. The main method differed from the measured residual resistivities of 67 solutes and vacancies, in 12 elemental metals, by 30% on average, where our limit for passing is 35%. The 6 vacancies were off by a factor of 1.6 on average (5 too high), and the 12 solutes in cobalt by a factor of 1.6 on average (11 too low). The worst was a magnetic solute, too low by a factor of 4.9 in r²SCAN, but within a quarter in three other functionals. The main method differed from 6 less certain values, among them Ru's only two, by a factor of 2.3 on average. We found no measurement for Rh, Ir or a compound.", "host": {"formula": "CoSi", "structure": "B20", "space group": "P2_13 (198)", "a, b and c in r²SCAN, Å": [4.383, 4.383, 4.383]}, "defects": [{"defect": "Sb on the Co site", "the added resistivity in the dilute limit, in µΩ·cm per at.%, as a mean over directions": {"r²SCAN": 4200.0, "PBEsol": 3210.0, "RPBE": 3170.0, "LAK": 5440.0}, "the methods' range, as % of their mean": 57, "that resistivity from the small cell, in r²SCAN": {"relaxed": 4680.0, "with the host's atoms left on their sites": 3670.0}, "the relaxed defect, in r²SCAN": {"nearest atoms' distances from it, Å (and those of their sites in the perfect crystal)": ["1 Si at 2.56 (2.36)", "3 Co at 2.58 (2.67)", "3 Si at 2.60 (2.33)", "3 Co at 2.66 (2.73)", "3 Si at 2.67 (2.35)"], "largest move of a host atom, Å": 0.32, "distance from the site's middle, Å": 0.06, "swelling of the crystal at a fixed number of sites, Å³, from the stress": 16.2, "Bader charge, e": 0.19, "host atoms' median Bader charges, e": {"Co": -0.53, "Si": 0.53}}, "search": {"starts": 1}, "doubts": ["Some of these results are doubtful; see the notes after them."], "notes_on_the_results": {"doubts": ["Defects add very much in this crystal, as they do in semimetals. The value is only the slope at vanishing concentration, with the pure, cold crystal's Fermi level. A whole at.% would shift and blur the bands, and may add far less, as it may at room temperature.", "Its r²SCAN energy of formation is about 0.7 eV lower than in the small cell, and so may not have converged.", "In r²SCAN it lies 0.5 eV above two separate defects, Sb on the Si site and Si on the Co site, so it's probably only metastable against parting into those.", "In r²SCAN, PBEsol, RPBE and LAK the program warns that the defect's disturbance fills the supercell."]}}, {"defect": "Sb on the Si site", "the added resistivity in the dilute limit, in µΩ·cm per at.%, as a mean over directions": {"r²SCAN": 73.9, "PBEsol": 63.3, "RPBE": 62.0, "LAK": 89.9}, "the methods' range, as % of their mean": 39, "that resistivity from the small cell, in r²SCAN": {"relaxed": 86.8, "with the host's atoms left on their sites": 68.4}, "the relaxed defect, in r²SCAN": {"nearest atoms' distances from it, Å (and those of their sites in the perfect crystal)": ["1 Co at 2.40 (2.30)", "3 Co at 2.42 (2.31)", "3 Co at 2.47 (2.40)", "3 Si at 2.79 (2.71)", "3 Si at 2.80 (2.71)"], "largest move of a host atom, Å": 0.11, "swelling of the crystal at a fixed number of sites, Å³, from the stress": 10.0, "Bader charge, e": 0.36, "host atoms' median Bader charges, e": {"Co": -0.53, "Si": 0.53}}, "search": {"starts": 1}, "doubts": ["Some of these results are doubtful; see the notes after them."], "notes_on_the_results": {"doubts": ["Defects add very much in this crystal, as they do in semimetals. The value is only the slope at vanishing concentration, with the pure, cold crystal's Fermi level. A whole at.% would shift and blur the bands, and may add far less, as it may at room temperature.", "The small cell's value is 17% higher, so the large one's may not have converged.", "In r²SCAN, PBEsol, RPBE and LAK the program warns that the defect's disturbance fills the supercell."]}}], "where it sits": {"about": "Each place's energy over the lowest one's, in eV, with any host atom that it replaces returned to the crystal. Vibrations are left out, and this doesn't say how much dissolves. The energies depend on the host's chemical potentials, and are given at the two outer bounds, where one of its own point defects costs nothing. A compound that forms a second phase first can stop an eV or more short of either. A functional is left out if those defects lack it, or if in it they would form by themselves. A place that is lowest at both bounds is lowest at any composition, and otherwise these don't settle it.", "at the bound that is rich in Co": {"on the Co site": {"r²SCAN": 5.35, "PBEsol": 5.73, "RPBE": 5.12}, "on the Si site": {"r²SCAN": 0.0, "PBEsol": 0.0, "RPBE": 0.0}}, "at the bound that is rich in Si": {"on the Co site": {"r²SCAN": 2.1, "PBEsol": 1.73, "RPBE": 1.74}, "on the Si site": {"r²SCAN": 0.0, "PBEsol": 0.0, "RPBE": 0.0}}, "halfway between those": {"on the Co site": {"r²SCAN": 3.73, "PBEsol": 3.73, "RPBE": 3.43}, "on the Si site": {"r²SCAN": 0.0, "PBEsol": 0.0, "RPBE": 0.0}}}, "series": ["The resistivity of Sb in place of an atom in conductors for wiring (those whose own defects typically add over 60 µΩ·cm per at.%)", "The resistivity of foreign atoms on the Co site of CoSi", "The resistivity of foreign atoms on the Si site of CoSi"], "structures, in r²SCAN": {"crystal": {"primitive vectors, Å": [[4.3829, 0.0, 0.0], [0.0, 4.3829, 0.0], [0.0, 0.0, 4.3829]], "atoms, Å": ["Co 0.6382 0.6382 0.6382", "Co 1.5533 3.7447 2.8296", "Co 3.7447 2.8296 1.5533", "Co 2.8296 1.5533 3.7447", "Si 3.6974 3.6974 3.6974", "Si 2.877 0.6855 1.5059", "Si 0.6855 1.5059 2.877", "Si 1.5059 2.877 0.6855"], "supercell, in primitive vectors": [[3, 0, 0], [0, 3, 0], [0, 0, 3]]}, "Sb on the Co site": {"place in the crystal, Å": [0.638, 0.638, 0.638], "nearest atoms, from there": ["Sb 0.037 0.037 0.037", "Si -1.44 -1.44 -1.44", "Si 0.094 0.942 -2.402", "Si 0.942 -2.402 0.094", "Si -2.402 0.094 0.942", "Co 2.121 0.914 -1.201", "Co 0.914 -1.201 2.121", "Co -1.201 2.121 0.914", "Co 0.875 -1.272 -2.119", "Co -2.119 0.875 -1.272", "Co -1.272 -2.119 0.875", "Si 2.518 0.04 1.016", "Si 0.04 1.016 2.518", "Si 1.016 2.518 0.04", "Si 3.065 -1.337 -1.318", "Si -1.318 3.065 -1.337", "Si -1.337 -1.318 3.065", "Co 0.915 3.117 -2.205", "Co 3.117 -2.205 0.915", "Co -2.205 0.915 3.117", "Co 0.911 3.136 2.237", "Co 3.136 2.237 0.911", "Co 2.237 0.911 3.136", "Si 0.034 -3.548 -2.15", "Si -2.15 0.034 -3.548", "Si -3.548 -2.15 0.034"]}, "Sb on the Si site": {"place in the crystal, Å": [3.697, 3.697, 3.697], "nearest atoms, from there": ["Sb -0.001 -0.001 -0.001", "Co 1.386 1.386 1.386", "Co -2.236 0.046 -0.918", "Co 0.046 -0.918 -2.236", "Co -0.918 -2.236 0.046", "Co 0.048 -0.892 2.306", "Co -0.892 2.306 0.048", "Co 2.306 0.048 -0.892", "Si -2.256 -0.868 1.398", "Si -0.868 1.398 -2.256", "Si 1.398 -2.256 -0.868", "Si -0.832 1.431 2.252", "Si 2.252 -0.832 1.431", "Si 1.431 2.252 -0.832", "Co -3.054 1.318 1.328", "Co 1.328 -3.054 1.318", "Co 1.318 1.328 -3.054", "Si -0.821 -3.029 2.205", "Si -3.029 2.205 -0.821", "Si 2.205 -0.821 -3.029", "Si -0.83 -3.043 -2.215", "Si -3.043 -2.215 -0.83", "Si -2.215 -0.83 -3.043", "Co -2.144 0.044 3.517", "Co 0.044 3.517 -2.144", "Co 3.517 -2.144 0.044"]}}, "run_times": ["r²SCAN relaxation of the perfect crystal in our DFT code (8 atoms): 13 s on 8 vCPUs (AMD EPYC).", "r²SCAN relaxations from several starts, without symmetry, in our DFT code, 2 runs (64 atoms): 321 to 774 s each on 16 vCPUs (AMD EPYC, Intel Xeon Platinum 8488C).", "r²SCAN search for lower electronic states in our DFT code, 2 runs (64 atoms): 480 to 992 s each on 16 vCPUs (Intel Xeon, Intel Xeon 6975P-C).", "PBEsol stresses of the perfect crystal, for its volume, in our DFT code (8 atoms): 18 s on 8 vCPUs (AMD EPYC).", "PBEsol search for lower electronic states in our DFT code, 2 runs (64 atoms): 236 to 261 s each on 16 vCPUs (Intel Xeon 6975P-C).", "RPBE stresses of the perfect crystal, for its volume, in our DFT code (8 atoms): 19 s on 8 vCPUs (AMD EPYC).", "RPBE search for lower electronic states in our DFT code, 2 runs (64 atoms): 153 to 224 s each on 16 vCPUs (AMD EPYC, Intel Xeon 6975P-C).", "r²SCAN relaxation in our DFT code, 2 runs (216 atoms): 387 to 669 s each on 16 vCPUs (Intel Xeon, Intel Xeon 6975P-C).", "r²SCAN residual resistivity in our DFT code, 8 runs (64 to 216 atoms): 17 to 72 s each on one H100.", "r²SCAN single point on the perfect supercell in our DFT code, 2 runs (64 to 216 atoms): 18 to 170 s each on 16 vCPUs (Intel Xeon).", "r²SCAN single point on the perfect supercell in our DFT code (216 atoms): 10 s on one H100.", "PBEsol residual resistivity in our DFT code, 4 runs (216 atoms): 31 to 76 s each on one H100.", "PBEsol single point on the perfect supercell in our DFT code (216 atoms): 205 s on 16 vCPUs (Intel Xeon).", "PBEsol single point on the perfect supercell in our DFT code (216 atoms): 46 s on one H100.", "RPBE residual resistivity in our DFT code, 4 runs (216 atoms): 28 to 66 s each on one H100.", "RPBE single point on the perfect supercell in our DFT code (216 atoms): 93 s on 16 vCPUs (Intel Xeon).", "RPBE single point on the perfect supercell in our DFT code (216 atoms): 13 s on one H100.", "LAK stresses of the perfect crystal, for its volume, in our DFT code (8 atoms): 24 s on 8 vCPUs (AMD EPYC).", "LAK residual resistivity in our DFT code, 4 runs (216 atoms): 42 to 73 s each on one H100.", "r²SCAN stresses of the perfect crystal, for its volume, in our DFT code (8 atoms): 35 s on 8 vCPUs (AMD EPYC)."]}